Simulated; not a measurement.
{"formula": "Au2SbF8", "space_group": "C2/m", "property": "electric field gradients and quadrupole couplings", "method": {"name": "r²SCAN+rVV10", "program": "dft", "known_error": "These runs use's own PAW data, which differ from the ground state's."}, "notes": ["The gradients are for atoms at rest. Vzz is the tensor's principal value of largest size. A coupling is the size of eQVzz/h, for the isotope's tabulated quadrupole moment Q (Stone, IAEA, INDC(NDS)-0833, 2021). A site's number counts its element's sites in the structure's order.", "Spin–orbit coupling is left out, which can move the gradients at and beside Au and Sb. In our tests it moved some heavy elements' by next to nothing, and Bi's in Bi₂Se₃ by over half."], "caution": "Some of these results are doubtful; see the notes after them.", "structure": {"cell": {"a": 9.064, "b": 5.347, "c": 6.452, "beta": 86.59}, "sites": [["Au", "4i", 0.2606, 0, 0.4704], ["Sb", "2a", 0, 0, 0], ["F", "4i", 0.0928, 0, 0.2677], ["F", "4i", 0.4046, 0, 0.675], ["F", "8j", 0.129, 0.2449, 0.8903]], "relaxed_in": "r²SCAN+rVV10", "starting_structure": "a calculated one from the Alexandria database"}, "values": {"sites": {"Au": {"Vzz_1e21_V_per_m2": -17.7, "asymmetry": 0.79, "Vzz_axis": "at 84° to its shortest bond (to F)", "isotope": "197Au", "quadrupole_coupling_size_MHz": 235, "highest_NQR_line_MHz": 129}, "Sb": {"Vzz_1e21_V_per_m2": 24.1, "asymmetry": 0.08, "isotope": "121Sb", "quadrupole_coupling_size_MHz": 316, "highest_NQR_line_MHz": 94.7}, "F1": {"Vzz_1e21_V_per_m2": 20.5, "asymmetry": 0.21}, "F2": {"Vzz_1e21_V_per_m2": 26.2, "asymmetry": 0.04}, "F3": {"Vzz_1e21_V_per_m2": 17.6, "asymmetry": 0.11}}}, "ground_state": {"method": "r²SCAN+rVV10", "program": "dft", "energy_above_hull_meV_per_atom": 72, "magnetic_order": "none"}, "notes_on_the_results": {"notes": ["By Löwdin's projections in the DFT code, Au's d orbitals hold 9.33 electrons, and dxy + dx²−y² − (dxz + dyz)/2 − dz² is −0.47, with z along the axis of Vzz. These counts move charge from anions to cations, so they compare only between sites with like neighbours, and to about 0.03 electron. A positive imbalance makes Vzz more positive, but uneven p orbitals, which aren't counted, often outweigh it.", "The gradient at Au is less sure than the known error says. Those of linear gold(I) were 11 to 38% too small, and those of square-planar gold(III) up to 1.9 mm/s off, most of all where the measured one is near zero.", "At Sb, F1, F2 and F3, a coarser mesh of k-points may change the gradient by up to a quarter, or by 0.04 × 10²¹ V/m² where it is small.", "The remaining notes are on the crystal's structure and ground state.", "The crystal's relaxation moved far from the starting structure.", "The ground state's Fermi level lies about 0.9 eV below a gap of about 1.0 eV, with 1 hole between them for every 11 atoms.", "In our runs, under 1% of the halogen-rich crystals that began from a measured structure were metals without moments. So the real crystal may distort, split its valences or take moments, and have a gap, though HSE06 seldom opened one in such a metal's own structure."]}, "run_times": {"this_property": ["r²SCAN+rVV10 single point with electric field gradients (11 atoms, 1,152 k-points): 56 s on 4 vCPUs (Intel Xeon).", "r²SCAN+rVV10 single point with electric field gradients on a coarser k-mesh as a check (11 atoms, 576 k-points): 34 s on 4 vCPUs (Intel Xeon).", "r²SCAN+rVV10 single point (11 atoms, 576 k-points): 18 s on 16 vCPUs (AMD EPYC).", "Together these used 11 vCPU-minutes."]}}